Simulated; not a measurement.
{"formula": "Ca3Al2N4", "space_group": "P2_1/c", "property": "refractive index and optical absorption", "method": {"name": "r²SCAN by independent particles, moved to HSE06's gap, without excitons, local fields, phonons or spin–orbit coupling", "program": "dft", "known_error": "In our tests on 54 crystals with direct gaps over 1.2 eV, it missed the refractive index measured below the gap by 3% on average, while Abbe numbers were about a quarter too high, and absorption near the edge was often only half the measured."}, "notes": ["The onsets share the error of HSE06's gap. In our tests on 150 semiconductors to which it gave 1 to 4 eV, HSE06 missed the measured gap by 0.3 eV on average, and was up to about 1 eV too narrow in ionic ones.", "The remaining notes are on the crystal's structure and ground state.", "The gap in r²SCAN is typically 20 to 30% too narrow, by our tests."], "values": {"refractive_index_at_long_wavelengths": 2.2, "electronic_permittivity": 4.84, "refractive_index_at_589_nm": 2.29, "refractive_index_at_589_nm_by_polarisation": {"along c": 2.27, "perpendicular to the bc plane": 2.28, "along b": 2.32}, "birefringence_at_long_wavelengths": 0.04, "birefringence_at_589_nm": 0.053, "abbe_number": 17, "onset_of_direct_absorption_at_1_per_μm_eV": 3.72, "onset_above_band_gap_eV": 0.3, "onset_of_direct_absorption_at_10_per_μm_eV": 4.04, "direct_absorption_at_589_nm_per_μm": 0, "efficiency_of_an_ideal_solar_cell_0.5_μm_thick_by_direct_absorption_percent": 0.7}, "structure": {"cell": {"a": 9.542, "b": 5.779, "c": 9.525, "beta": 111.7}, "sites": [["Ca", "4e", 0.0345, 0.1532, 0.1709], ["Ca", "4e", 0.3173, 0.6199, 0.8994], ["Ca", "4e", 0.4493, 0.0954, 0.8154], ["Al", "4e", 0.1192, 0.6107, 0.1086], ["Al", "4e", 0.2414, 0.1428, 0.9886], ["N", "4e", 0.1011, 0.1017, 0.4482], ["N", "4e", 0.1994, 0.011, 0.7981], ["N", "4e", 0.2032, 0.5983, 0.6056], ["N", "4e", 0.4384, 0.2383, 0.5632]], "relaxed_in": "r²SCAN", "starting_structure": "a measured one from the Crystallography Open Database"}, "ground_state": {"method": "r²SCAN", "program": "dft", "energy_above_hull_meV_per_atom": 0, "magnetic_order": "none"}, "notes_on_the_results": {"notes": ["Every transition is moved up by 0.61 eV, which makes the least direct gap 3.50 eV, as in HSE06. The band gap in HSE06 is 3.42 eV, and without phonons nothing is absorbed between the two.", "The transition across r²SCAN's least direct gap, at Γ, is weak: its Kane energy 2|p|²/m is 0.69 eV, as a mean over polarisations. The first transition at that point whose mean Kane energy is 1 eV or more lies 0.24 eV higher.", "Some polarisation reaches 1 per μm at 3.57 eV, and at 3.81 eV all of them do, a spread of 0.24 eV. The first polarisation lies at 7° from a and the last at 26° from c, 50° apart.", "Up to 10 eV, the mean ε₂, smoothed, has a peak of 5.8 at 7.6 eV."]}, "run_times": {"this_property": ["HSE06 single point with band energies (36 atoms, 24 k-points, bands at 7 k-points): 43 s on 32 vCPUs (AMD EPYC).", "r²SCAN single point with independent-particle optics, 2 runs (36 atoms, 36 k-points): 18 s (1 k-point for the optics, 116 empty bands) and 5.2 min (166 empty bands) on 16 vCPUs (AMD EPYC).", "Together these used 1.9 vCPU-hours."]}}